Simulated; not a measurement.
{"material": "amorphous Al₀.₈Si₀.₂N₁.₀₇ on monolayer WSe₂", "family": "amorphous insulators on monolayer channels", "design": {"channel": "WSe2", "host": "Al", "guest": "Si", "share": 0.2, "nitrogen": 1}, "what": "one periodic stack of amorphous Al₀.₈Si₀.₂N₁.₀₇ and monolayer WSe₂, with two interfaces", "formula": "Al64W12H8N88Se24Si16", "method": "A stack is periodic, with one perfect trigonal prismatic sheet of 12 formula units between the two faces of a film of the insulator. The film was melted and quenched alone by the learned potential PET-MAD, with every mass set to 25 u, and four hydrogens on each face, which extra anions balance (two H₂O in an oxide). Restraints kept it within 21 Å, the anions apart, and each hydrogen on an anion near its face. That potential, with D3's dispersion, laid the sheet on the film and set the stack's height. Then r²SCAN+rVV10 relaxed its atoms for up to about eight steps at Γ, and r²SCAN at one other k-point lined up the sheet and the film's middle by the potentials at their atoms. The insulator's edges are medians over 6 cells of the glass alone, which PET-MAD quenched and r²SCAN relaxed. They are from PBE0 with 1/ε∞ of exact exchange, in one snapshot of PET-MAD's zero-point and 300 K vibrations. The sheet is cut from the 2H crystal, as r²SCAN+rVV10 relaxes that. Its edges are the free sheet's in HSE06, each moved as spin–orbit coupling moves r²SCAN's. The code is our DFT code, but for the crystal, the spin–orbit shifts and the glass's ε∞, which are VASP's.", "check_against_measurements": {"summary": "This method failed its check, against 20 barriers for holes by photoemission on MoS₂ and WS₂ of one or more layers. A change of insulator was 1.31 eV off (root mean square), where 0.5 was allowed and predicting no change gives 1.28. The values were 1.0 eV off, and the worst, one each of TiO₂ and ZnO, 2.5 eV. Three changes of channel on silica were 0.95 eV off, against 0.57. Six conduction edges by internal photoemission were from 0.4 eV too low to 1.4 eV too high. These figures are from before hydrogen was tethered to the anions in the melt. The channel's gap, which the barrier for electrons subtracts, is unchecked, as are the density, the permittivity and the bonds.", "properties": {}}, "caveats": ["The barriers rest on the dipoles of the film's faces, which the potential and the assumed amount of hydrogen set, and the standard errors leave that out. The potential feels no long-range field, and nothing keeps a film unpolarised. So a stack's barriers are for the film's middle, between faces whose own can differ by 2 eV. An insulator that is grown on a sheet may meet it quite differently, and its screening of the sheet's gap isn't included.", "A stack has a gap if r²SCAN gives it over 0.3 eV at its one k-point. The others are averaged in, and the mean is unsound if they are the majority.", "By our own rule, a cell is partly crystallised if its cations' strongest Bragg peak is over half a perfect crystal's. Glassy ones have 0.15 to 0.4 of it, and some lie between.", "The hybrid's gaps of these glasses can miss those of real films by about 2 eV either way. Silica's is 9.9 eV against a measured 8.9 (Afanas'ev and Stesmans, 2000).", "The quick quench leaves defects in some films, such as molecules of water, or silicon with under four anions."], "this_stack": {"electron_barrier_ev": 0.981, "hole_barrier_ev": 1.44, "r2scan_gap_at_one_k_point_ev": 1.581}, "mean_of_all_stacks": {"electron_barrier_ev": 1.267, "hole_barrier_ev": 1.153, "percent_with_a_gap": 100.0}, "partly_crystallised": false, "strongest_bragg_peak_of_the_cations": 0.2, "closest_pair_across_without_hydrogen": {"atoms": "Se–N", "angstrom": 3.16}, "hydrogens_on_no_anion": 0, "oxygens_with_two_or_more_hydrogens": 0, "silicons_with_under_four_anions": 2, "quench_ps": 13.8, "structure_from_learned_potential": {"lattice_angstrom": [[11.424, 0.0, 0.0], [-5.712, 9.894, 0.0], [0.0, 0.0, 27.185]], "sites_fractional": [["W", 0.1723, 0.6713, 0.0579], ["Se", 0.8391, 0.3386, 0.998], ["Se", 0.8392, 0.3395, 0.1205], ["W", 0.3397, 0.0065, 0.0592], ["Se", 0.0052, 0.6723, 0.9971], ["Se", 0.0074, 0.6725, 0.1191], ["W", 0.1726, 0.1719, 0.0605], ["Se", 0.839, 0.8396, 0.9977], ["Se", 0.8397, 0.8412, 0.1196], ["W", 0.34, 0.5076, 0.0602], ["Se", 0.0072, 0.1728, 0.9988], ["Se", 0.0049, 0.1725, 0.1208], ["W", 0.5069, 0.8393, 0.0585], ["Se", 0.1733, 0.504, 0.9977], ["Se", 0.1719, 0.5067, 0.1204], ["W", 0.508, 0.3393, 0.0608], ["Se", 0.1735, 0.0071, 0.9984], ["Se", 0.172, 0.004, 0.1209], ["W", 0.6727, 0.6729, 0.0593], ["Se", 0.3427, 0.3406, 0.0011], ["Se", 0.3398, 0.3399, 0.1215], ["W", 0.8389, 0.0067, 0.059], ["Se", 0.5059, 0.6715, 0.9979], ["Se", 0.5073, 0.6746, 0.1207], ["W", 0.6725, 0.1727, 0.0594], ["Se", 0.3401, 0.8402, 0.9973], ["Se", 0.3382, 0.8369, 0.1185], ["W", 0.8393, 0.5055, 0.059], ["Se", 0.5063, 0.1739, 0.9986], ["Se", 0.506, 0.1712, 0.1213], ["W", 0.0063, 0.8396, 0.0587], ["Se", 0.672, 0.5049, 0.9985], ["Se", 0.6748, 0.5077, 0.1209], ["W", 0.0059, 0.3394, 0.0593], ["Se", 0.6733, 0.0074, 0.9974], ["Se", 0.672, 0.0055, 0.1203], ["Al", 0.307, 0.9774, 0.8144], ["Si", 0.3401, 0.7974, 0.7751], ["N", 0.6842, 0.9916, 0.8339], ["N", 0.2254, 0.0552, 0.6643], ["N", 0.2262, 0.0759, 0.8241], ["Al", 0.4294, 0.1851, 0.3129], ["N", 0.8703, 0.0174, 0.3655], ["Al", 0.7695, 0.104, 0.5024], ["Al", 0.9508, 0.897, 0.3595], ["N", 0.4176, 0.5329, 0.3384], ["N", 0.561, 0.9894, 0.5258], ["N", 0.8208, 0.5357, 0.6245], ["N", 0.4188, 0.7714, 0.4602], ["Al", 0.0593, 0.7768, 0.7487], ["N", 0.155, 0.7461, 0.3873], ["Si", 0.836, 0.2483, 0.7272], ["N", 0.4948, 0.373, 0.6541], ["N", 0.1258, 0.0149, 0.5005], ["Al", 0.8578, 0.6922, 0.837], ["N", 0.5821, 0.7904, 0.5621], ["N", 0.1997, 0.2302, 0.9011], ["N", 0.4124, 0.2636, 0.3744], ["N", 0.9056, 0.9923, 0.6628], ["N", 0.8152, 0.0768, 0.566], ["Al", 0.3291, 0.5106, 0.7774], ["N", 0.1505, 0.5139, 0.355], ["Si", 0.7657, 0.2221, 0.4173], ["N", 0.396, 0.2297, 0.5459], ["Al", 0.5112, 0.6746, 0.4435], ["Si", 0.5467, 0.1951, 0.7443], ["N", 0.9562, 0.0363, 0.8442], ["N", 0.1344, 0.0126, 0.3517], ["N", 0.2362, 0.6597, 0.5544], ["Al", 0.1233, 0.2732, 0.7538], ["N", 0.5864, 0.2429, 0.2816], ["Al", 0.7411, 0.2834, 0.3132], ["Al", 0.651, 0.9393, 0.7634], ["N", 0.4285, 0.0758, 0.4598], ["Al", 0.0949, 0.7047, 0.5413], ["Al", 0.5281, 0.2469, 0.4204], ["Al", 0.4389, 0.3977, 0.7216], ["Al", 0.8061, 0.4369, 0.4787], ["N", 0.9415, 0.8135, 0.4231], ["N", 0.498, 0.1216, 0.8024], ["N", 0.3709, 0.5768, 0.6282], ["N", 0.5202, 0.1239, 0.6847], ["Al", 0.2204, 0.3716, 0.4614], ["Al", 0.4772, 0.4513, 0.3834], ["N", 0.5139, 0.5424, 0.77], ["N", 0.0011, 0.3354, 0.7443], ["Al", 0.265, 0.666, 0.6263], ["Si", 0.2846, 0.9358, 0.2666], ["Al", 0.531, 0.0022, 0.8447], ["Al", 0.9253, 0.6775, 0.2805], ["N", 0.2154, 0.3387, 0.8138], ["Al", 0.1175, 0.1035, 0.2901], ["N", 0.9416, 0.0285, 0.2695], ["N", 0.6507, 0.7833, 0.396], ["Al", 0.1334, 0.4697, 0.533], ["N", 0.1617, 0.2703, 0.3306], ["N", 0.4909, 0.3443, 0.8538], ["Al", 0.4595, 0.9349, 0.679], ["N", 0.6021, 0.532, 0.5662], ["Al", 0.7973, 0.619, 0.5663], ["N", 0.0742, 0.0803, 0.7502], ["Al", 0.4057, 0.1897, 0.6688], ["Al", 0.6689, 0.5223, 0.658], ["Si", 0.0568, 0.9974, 0.8109], ["Al", 0.8585, 0.8228, 0.6414], ["N", 0.1502, 0.7788, 0.4781], ["N", 0.9439, 0.2726, 0.88], ["N", 0.0127, 0.7999, 0.6753], ["N", 0.7488, 0.8433, 0.7639], ["N", 0.2428, 0.8945, 0.7538], ["N", 0.4156, 0.9453, 0.2341], ["N", 0.827, 0.9753, 0.4713], ["N", 0.7848, 0.263, 0.4789], ["Si", 0.0335, 0.4555, 0.4074], ["N", 0.2778, 0.3996, 0.7167], ["Al", 0.2241, 0.1931, 0.5396], ["Al", 0.009, 0.1993, 0.376], ["Al", 0.5454, 0.6437, 0.6064], ["Al", 0.0123, 0.2146, 0.5718], ["Al", 0.8912, 0.9915, 0.731], ["N", 0.1365, 0.7878, 0.2883], ["Si", 0.1729, 0.8835, 0.6426], ["N", 0.868, 0.812, 0.5659], ["N", 0.9819, 0.3771, 0.5736], ["Al", 0.2279, 0.1837, 0.3795], ["N", 0.6467, 0.2775, 0.579], ["Al", 0.2346, 0.0647, 0.7377], ["Al", 0.5495, 0.0642, 0.2783], ["N", 0.6765, 0.6941, 0.6572], ["N", 0.6254, 0.1726, 0.8836], ["Al", 0.5532, 0.4904, 0.4968], ["N", 0.7435, 0.5634, 0.7198], ["N", 0.1125, 0.2837, 0.6385], ["Al", 0.5119, 0.9689, 0.4588], ["N", 0.9249, 0.2918, 0.3921], ["Si", 0.0415, 0.9335, 0.5569], ["N", 0.763, 0.5152, 0.825], ["N", 0.4092, 0.2288, 0.738], ["N", 0.0789, 0.0856, 0.5811], ["Si", 0.8036, 0.0164, 0.3018], ["N", 0.6665, 0.5553, 0.3791], ["Al", 0.9096, 0.6142, 0.6822], ["N", 0.2632, 0.092, 0.2608], ["Si", 0.0299, 0.7239, 0.4295], ["Al", 0.3062, 0.256, 0.8431], ["N", 0.3799, 0.0002, 0.3222], ["Al", 0.0935, 0.6294, 0.3286], ["Al", 0.0627, 0.2239, 0.8593], ["N", 0.9269, 0.54, 0.4229], ["Al", 0.5378, 0.2082, 0.5188], ["Al", 0.4232, 0.7776, 0.5309], ["N", 0.6683, 0.0453, 0.4208], ["N", 0.8691, 0.7216, 0.2247], ["N", 0.1191, 0.1954, 0.4277], ["Al", 0.6505, 0.1807, 0.6344], ["Al", 0.7794, 0.8957, 0.8332], ["N", 0.6906, 0.2945, 0.3829], ["N", 0.9002, 0.5212, 0.3154], ["N", 0.4113, 0.4778, 0.4481], ["N", 0.2927, 0.8336, 0.6484], ["N", 0.1276, 0.857, 0.5793], ["Al", 0.0024, 0.3651, 0.6416], ["Al", 0.8386, 0.4146, 0.5794], ["Al", 0.1021, 0.5252, 0.7352], ["Si", 0.5642, 0.249, 0.8478], ["Al", 0.6591, 0.7015, 0.3353], ["N", 0.3635, 0.8612, 0.8351], ["Al", 0.7736, 0.1607, 0.866], ["N", 0.984, 0.5897, 0.7399], ["Al", 0.7494, 0.7, 0.424], ["Al", 0.0919, 0.1095, 0.6478], ["Al", 0.6012, 0.5173, 0.8266], ["N", 0.26, 0.6254, 0.7706], ["N", 0.7294, 0.1125, 0.2979], ["N", 0.7233, 0.2965, 0.7505], ["N", 0.9913, 0.8253, 0.8026], ["Si", 0.6434, 0.9636, 0.5754], ["N", 0.8482, 0.7616, 0.3182], ["Al", 0.2538, 0.9707, 0.485], ["Al", 0.8405, 0.8417, 0.2573], ["N", 0.1397, 0.5239, 0.6666], ["N", 0.168, 0.3217, 0.5262], ["N", 0.7861, 0.079, 0.7288], ["Al", 0.7874, 0.4905, 0.3706], ["N", 0.6129, 0.9934, 0.6336], ["Al", 0.6699, 0.6769, 0.7317], ["Al", 0.2127, 0.8999, 0.35], ["N", 0.6819, 0.839, 0.2859], ["N", 0.8265, 0.2538, 0.6607], ["Al", 0.2381, 0.6935, 0.4431], ["Si", 0.2504, 0.4478, 0.3371], ["N", 0.613, 0.3707, 0.4745], ["N", 0.4837, 0.8756, 0.7394], ["N", 0.7175, 0.7181, 0.8602], ["N", 0.1438, 0.4987, 0.4574], ["Si", 0.7456, 0.9513, 0.412], ["N", 0.8982, 0.5593, 0.5301], ["Al", 0.7404, 0.8238, 0.5227], ["Si", 0.2442, 0.4459, 0.6605], ["Al", 0.792, 0.0667, 0.6577], ["Al", 0.5241, 0.3538, 0.5875], ["N", 0.6583, 0.6753, 0.4812], ["Al", 0.8039, 0.4814, 0.7643], ["Al", 0.0075, 0.0185, 0.4568], ["H", 0.2959, 0.1359, 0.227], ["H", 0.8867, 0.709, 0.1895], ["H", 0.4187, 0.929, 0.1977], ["H", 0.5985, 0.83, 0.2688], ["H", 0.9704, 0.3682, 0.8895], ["H", 0.2397, 0.3118, 0.9237], ["H", 0.7024, 0.7108, 0.8973], ["H", 0.1755, 0.1484, 0.9224]]}, "structure_after_r2scan": {"lattice_angstrom": [[11.424, 0.0, 0.0], [-5.712, 9.894, 0.0], [0.0, 0.0, 27.185]], "sites_fractional": [["W", 0.1843, 0.6811, 0.0572], ["Se", 0.8512, 0.3494, 0.997], ["Se", 0.851, 0.3491, 0.1199], ["W", 0.3523, 0.0171, 0.0584], ["Se", 0.0171, 0.6823, 0.9964], ["Se", 0.0202, 0.6822, 0.1191], ["W", 0.1845, 0.1822, 0.0597], ["Se", 0.8514, 0.8496, 0.9971], ["Se", 0.8514, 0.8512, 0.1193], ["W", 0.3521, 0.5177, 0.0594], ["Se", 0.0185, 0.1828, 0.9978], ["Se", 0.0172, 0.1828, 0.1206], ["W", 0.5198, 0.8498, 0.0575], ["Se", 0.1852, 0.514, 0.9965], ["Se", 0.1841, 0.5167, 0.12], ["W", 0.5209, 0.3496, 0.06], ["Se", 0.1851, 0.0164, 0.9976], ["Se", 0.1849, 0.0146, 0.1205], ["W", 0.6846, 0.6822, 0.0586], ["Se", 0.3553, 0.3511, 0.0001], ["Se", 0.3523, 0.3501, 0.121], ["W", 0.8514, 0.0172, 0.0584], ["Se", 0.5182, 0.6817, 0.9968], ["Se", 0.5195, 0.6847, 0.1202], ["W", 0.6841, 0.1825, 0.0583], ["Se", 0.3523, 0.8503, 0.9962], ["Se", 0.3509, 0.8471, 0.1176], ["W", 0.8514, 0.5162, 0.0585], ["Se", 0.5183, 0.1842, 0.9972], ["Se", 0.5185, 0.1813, 0.1209], ["W", 0.0184, 0.8491, 0.0584], ["Se", 0.6845, 0.5152, 0.9972], ["Se", 0.6868, 0.5174, 0.1209], ["W", 0.0181, 0.3492, 0.0586], ["Se", 0.686, 0.0176, 0.9961], ["Se", 0.6843, 0.016, 0.1198], ["Al", 0.3032, 0.9736, 0.8151], ["Si", 0.3364, 0.7952, 0.7751], ["N", 0.6807, 0.9893, 0.834], ["N", 0.2221, 0.0532, 0.6649], ["N", 0.2228, 0.0728, 0.8229], ["Al", 0.4272, 0.1837, 0.3123], ["N", 0.8679, 0.0158, 0.3653], ["Al", 0.7673, 0.1026, 0.5023], ["Al", 0.9476, 0.8947, 0.3592], ["N", 0.4187, 0.5312, 0.3371], ["N", 0.5598, 0.9879, 0.5258], ["N", 0.817, 0.5326, 0.625], ["N", 0.418, 0.7705, 0.4604], ["Al", 0.0568, 0.7742, 0.7493], ["N", 0.1536, 0.7439, 0.3877], ["Si", 0.8326, 0.2461, 0.7275], ["N", 0.4928, 0.3711, 0.6548], ["N", 0.122, 0.0124, 0.5006], ["Al", 0.8534, 0.6889, 0.8366], ["N", 0.5805, 0.7882, 0.5619], ["N", 0.1976, 0.228, 0.9008], ["N", 0.4106, 0.2611, 0.3742], ["N", 0.9013, 0.9893, 0.6629], ["N", 0.8134, 0.0769, 0.5658], ["Al", 0.3258, 0.5077, 0.7776], ["N", 0.1496, 0.512, 0.3545], ["Si", 0.7647, 0.2202, 0.4165], ["N", 0.3911, 0.2242, 0.5473], ["Al", 0.5089, 0.6728, 0.4432], ["Si", 0.5434, 0.1917, 0.7448], ["N", 0.9532, 0.0343, 0.8451], ["N", 0.1309, 0.0105, 0.3513], ["N", 0.234, 0.6579, 0.5542], ["Al", 0.119, 0.2702, 0.7542], ["N", 0.5838, 0.24, 0.2811], ["Al", 0.7386, 0.2827, 0.3126], ["Al", 0.6481, 0.9376, 0.7641], ["N", 0.4262, 0.0744, 0.4608], ["Al", 0.0916, 0.7021, 0.5417], ["Al", 0.5268, 0.2445, 0.4203], ["Al", 0.4351, 0.3947, 0.7221], ["Al", 0.8032, 0.4339, 0.4789], ["N", 0.939, 0.8111, 0.4226], ["N", 0.4951, 0.1197, 0.8031], ["N", 0.3674, 0.574, 0.6279], ["N", 0.5171, 0.1212, 0.6848], ["Al", 0.2177, 0.3694, 0.4615], ["Al", 0.4761, 0.4491, 0.383], ["N", 0.5102, 0.5389, 0.7704], ["N", 0.9978, 0.3334, 0.7446], ["Al", 0.2623, 0.6637, 0.6264], ["Si", 0.2831, 0.9339, 0.2674], ["Al", 0.5281, 1.0, 0.8445], ["Al", 0.9235, 0.6768, 0.2806], ["N", 0.212, 0.3364, 0.8138], ["Al", 0.1169, 0.1019, 0.2901], ["N", 0.9406, 0.0281, 0.2701], ["N", 0.648, 0.7817, 0.3954], ["Al", 0.1302, 0.4679, 0.5334], ["N", 0.1621, 0.2699, 0.3311], ["N", 0.4872, 0.3412, 0.8539], ["Al", 0.4571, 0.9322, 0.6792], ["N", 0.5976, 0.5287, 0.5652], ["Al", 0.7933, 0.6157, 0.5669], ["N", 0.0698, 0.0779, 0.7506], ["Al", 0.4025, 0.1872, 0.6695], ["Al", 0.6664, 0.5191, 0.6597], ["Si", 0.0523, 0.9946, 0.8115], ["Al", 0.8547, 0.8195, 0.642], ["N", 0.1469, 0.777, 0.4785], ["N", 0.9408, 0.271, 0.8804], ["N", 0.0097, 0.7975, 0.6753], ["N", 0.7453, 0.8411, 0.7642], ["N", 0.2402, 0.8912, 0.7542], ["N", 0.4144, 0.9417, 0.2355], ["N", 0.8228, 0.9727, 0.4711], ["N", 0.7854, 0.2616, 0.4779], ["Si", 0.0321, 0.4541, 0.4075], ["N", 0.2741, 0.3967, 0.717], ["Al", 0.22, 0.1903, 0.54], ["Al", 0.0078, 0.1981, 0.3756], ["Al", 0.542, 0.64, 0.6063], ["Al", 0.0095, 0.2127, 0.5723], ["Al", 0.8872, 0.9886, 0.7313], ["N", 0.1351, 0.7865, 0.2891], ["Si", 0.1701, 0.8817, 0.6431], ["N", 0.8646, 0.809, 0.5661], ["N", 0.9794, 0.376, 0.5741], ["Al", 0.2261, 0.1814, 0.3798], ["N", 0.6431, 0.275, 0.579], ["Al", 0.2314, 0.0628, 0.739], ["Al", 0.5479, 0.0622, 0.279], ["N", 0.6726, 0.6899, 0.6572], ["N", 0.6228, 0.17, 0.8845], ["Al", 0.5519, 0.4886, 0.4961], ["N", 0.7426, 0.5635, 0.7208], ["N", 0.1096, 0.2811, 0.6386], ["Al", 0.5104, 0.9679, 0.4592], ["N", 0.9244, 0.291, 0.3914], ["Si", 0.038, 0.931, 0.5574], ["N", 0.7591, 0.511, 0.8259], ["N", 0.4064, 0.2258, 0.7381], ["N", 0.0749, 0.0827, 0.5814], ["Si", 0.8017, 0.0153, 0.3018], ["N", 0.6651, 0.5539, 0.3786], ["Al", 0.9065, 0.6121, 0.6828], ["N", 0.263, 0.0904, 0.2609], ["Si", 0.0277, 0.7219, 0.4297], ["Al", 0.3028, 0.2528, 0.8426], ["N", 0.3776, 0.999, 0.3229], ["Al", 0.0922, 0.6282, 0.3287], ["Al", 0.0604, 0.2233, 0.8596], ["N", 0.9258, 0.5385, 0.4231], ["Al", 0.5333, 0.2053, 0.5194], ["Al", 0.4223, 0.777, 0.5313], ["N", 0.6659, 0.0436, 0.4201], ["N", 0.8724, 0.7245, 0.2243], ["N", 0.1162, 0.1929, 0.4276], ["Al", 0.6467, 0.1777, 0.6344], ["Al", 0.7755, 0.893, 0.8338], ["N", 0.6899, 0.2935, 0.3825], ["N", 0.8986, 0.5198, 0.3154], ["N", 0.4088, 0.4759, 0.4473], ["N", 0.2906, 0.8321, 0.6482], ["N", 0.126, 0.8558, 0.5793], ["Al", 0.9995, 0.3628, 0.6419], ["Al", 0.8354, 0.412, 0.58], ["Al", 0.099, 0.5228, 0.7355], ["Si", 0.5615, 0.2465, 0.8488], ["Al", 0.654, 0.698, 0.3347], ["N", 0.3601, 0.8585, 0.8357], ["Al", 0.7703, 0.1573, 0.8668], ["N", 0.9808, 0.5873, 0.7402], ["Al", 0.7469, 0.6985, 0.4234], ["Al", 0.0883, 0.1067, 0.6482], ["Al", 0.5973, 0.5148, 0.8275], ["N", 0.2576, 0.6231, 0.7707], ["N", 0.7277, 0.1117, 0.298], ["N", 0.7194, 0.2938, 0.7506], ["N", 0.9875, 0.8229, 0.8028], ["Si", 0.6427, 0.9622, 0.5755], ["N", 0.8442, 0.7597, 0.3178], ["Al", 0.2514, 0.9687, 0.4868], ["Al", 0.8398, 0.8416, 0.257], ["N", 0.1371, 0.5216, 0.6668], ["N", 0.1637, 0.3191, 0.526], ["N", 0.7829, 0.0768, 0.7291], ["Al", 0.7866, 0.4893, 0.3709], ["N", 0.6101, 0.9906, 0.6336], ["Al", 0.6657, 0.6744, 0.7322], ["Al", 0.2102, 0.8983, 0.3505], ["N", 0.6807, 0.8386, 0.2853], ["N", 0.8229, 0.2512, 0.6609], ["Al", 0.2364, 0.6928, 0.4441], ["Si", 0.251, 0.4474, 0.3366], ["N", 0.6102, 0.3672, 0.4746], ["N", 0.4809, 0.8745, 0.7398], ["N", 0.7134, 0.715, 0.8601], ["N", 0.1422, 0.4977, 0.4574], ["Si", 0.7425, 0.9491, 0.4116], ["N", 0.8948, 0.557, 0.5303], ["Al", 0.7371, 0.8199, 0.5224], ["Si", 0.2409, 0.4431, 0.6607], ["Al", 0.7887, 0.0643, 0.6586], ["Al", 0.5202, 0.3518, 0.5881], ["N", 0.6556, 0.673, 0.4804], ["Al", 0.8013, 0.4788, 0.765], ["Al", 0.0045, 0.0178, 0.4571], ["H", 0.2935, 0.1327, 0.2268], ["H", 0.8968, 0.7181, 0.1894], ["H", 0.417, 0.9229, 0.1994], ["H", 0.5986, 0.8307, 0.2677], ["H", 0.9661, 0.3676, 0.8878], ["H", 0.2432, 0.3117, 0.9223], ["H", 0.6998, 0.7073, 0.8973], ["H", 0.1745, 0.1474, 0.9227]]}, "definitions": "The barrier for holes is the channel's valence edge less the insulator's, and that for electrons is the insulator's conduction edge less the channel's. By our own rule, the glass's valence edge passes over one filled level for every 20 anions, which in oxides usually puts it 0.2 to 0.7 eV under the highest, and with nitrogen can put it further. Its conduction edge passes over up to as many empty levels that are spread over fewer than ten atoms.", "run_times": ["r²SCAN and HSE06 on the channel in our DFT code, 2 runs (3 to 12 atoms): 24 to 45 s each on 16 vCPUs (AMD EPYC, Intel Xeon).", "melt, quench and vibrations of the glass with PET-MAD, 6 runs (124 atoms): 2,650 to 3,877 s each on 4 vCPUs (AMD EPYC).", "r²SCAN relaxation of the glass in our DFT code, 6 runs (124 atoms): 91 to 128 s each on 16 vCPUs (AMD EPYC, Intel Xeon).", "levels of the glass in our DFT code, once with HSE06 and twice with dielectric-dependent PBE0, 6 runs (124 atoms): 91 to 325 s each on 16 vCPUs (AMD EPYC).", "melt and quench of the film with PET-MAD, 16 runs (176 atoms): 1,138 to 3,242 s each on 4 vCPUs (AMD EPYC, Intel Xeon).", "relaxation of the sheet on the film with PET-MAD and D3, 16 runs (212 atoms): 374 to 795 s each on 4 vCPUs (AMD EPYC, Intel Xeon).", "r²SCAN+rVV10 relaxation of the stack in our DFT code, 16 runs (212 atoms): 62 to 147 s each on 16 vCPUs (AMD EPYC, Intel Xeon)."]}